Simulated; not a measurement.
{"material": "amorphous SiO₂/largely crystalline HfO₂ with an oxide layer of 75% Mg and 25% Li", "family": "dipole layers between amorphous silica and largely crystalline hafnia", "design": {"dopant": "Mg", "codopant": "Li", "share": 25}, "added_cations_1e14_per_cm2": {"Li": 1.81, "Mg": 5.44}, "method": "Learned potentials made this structure. NEP89 quenched the two films, and PET-MAD relaxed them, and then, with every mass set to 25 u, melted the middle of the stack at 5000 K, held it at 3200 K for 4.5 ps, cooled it to 1400 K in 9 ps and then to 100 K, and relaxed it. r²SCAN at 500 eV (PAW, Γ point, dipole correction) then relaxed it for up to 12 steps, towards 0.12 eV/Å. Atoms tagged 0 stayed where the potentials put them, and those tagged 2 moved as one body. The undoped stacks' and crystalline oxides' values were calculated beforehand in the DFT code, with the same PAW files. A threshold shift is the vacuum step of a blank, which is the same stack with a layer of HfO₂, less this stack's.", "check_against_measurements": "This method missed its check: for six elements, differences between mean shifts were 0.32 V off, where 0.25 was allowed and predicting no change gives 0.44. That supports a large change's direction, and not its size. The other quantities are unchecked. No measured shift was compared for Li.", "limits": "There is no silicon channel, gate metal or fixed charge, and the layer was put at the interface by hand. The potentials have no explicit long-range electrostatics. PET-MAD's energies favour large dipoles more than r²SCAN's do, so it probably exaggerates differences between layers. The slab's free faces can set its gap. The melt's height is fixed by an assumed volume for each oxide, which the added thickness mostly repeats.", "note": "This is one small glass. Its step scatters from glass to glass by 0.6 to 1.2 V, depending on the layer, so only the mean of many is a prediction. A state's shares are as the DFT code divides it among the atoms, and another division would give other shares.", "zero_of_the_shifts": "The blank only adds HfO₂ to HfO₂, which should shift nothing, yet its vacuum step lies 0.26 ± 0.05 V from that of the stack with no layer, for an unknown cause. So the zero of these shifts is unsure by about that much, and those from the blank were mostly more negative than the measured ones.", "threshold_shift_of_all_cells_V": {"mean": -0.521, "standard_error": 0.086, "cells": 126, "mean_from_the_stack_with_no_layer": -0.262}, "r2SCAN": {"vacuum_step_hafnia_less_silica_eV": -1.02, "slab_gap_eV": 4.118, "highest_filled_state_shares": {"O": 0.94, "Si": 0.0, "Hf": 0.04, "Mg": 0.02, "Li": 0.01}, "lowest_empty_state_shares": {"O": 0.39, "Si": 0.0, "Hf": 0.61, "Mg": 0.0, "Li": 0.0}, "threshold_shift_V": -0.539, "largest_force_left_eV_per_angstrom": 0.056, "dopants": {"Li": {"effective_coordination_number": 2.89, "oxygen_bond_angstrom": 1.962, "share_of_its_oxygens_on_Si": 0.5, "share_of_its_oxygens_on_Hf": 0.83}, "Mg": {"effective_coordination_number": 4.79, "oxygen_bond_angstrom": 2.058, "share_of_its_oxygens_on_Si": 0.38, "share_of_its_oxygens_on_Hf": 0.71}}, "Si_O_Si_bridges": 43, "oxygens_on_one_Si": 10, "O_O_bonds": 0}, "structure_from_the_learned_potentials": {"cell_angstrom": [10.5, 10.5, 28.0], "elements": "O O Si O O O O Si Si O O Si O O O Si O O Si Si Si O O Si O O O Si O O Si Si O O O O O Si Si O O O Si Si O O Si O O Si O O O O O O O O O Si O Si Si O O O O Si Si O O Si O Hf O Hf O Hf Hf O O Hf Hf O O O O Hf O O O O O O O Hf O Hf O Hf O Hf O O Hf O O Hf O O O Hf O Hf O O O O O Hf O O O Hf O O O O Hf Hf O Hf Hf Hf O O O Hf O O O O O Hf Mg Li O O O O O Mg Mg Mg Li Mg O Mg O", "tags": "011101000101001110010010000011001100010010101110111010100001101011110111112211121121222211222112111112122111222222221111121112121221121222211222111111111111111", "positions_angstrom": [[2.293, 9.936, 7.257], [7.85, 0.577, 9.961], [4.095, 6.632, 11.343], [2.936, 5.597, 10.838], [10.026, 10.475, 7.463], [9.487, 8.294, 10.868], [7.614, 9.796, 6.154], [3.198, 8.731, 6.663], [0.568, 2.601, 8.73], [5.076, 2.162, 12.588], [9.346, 1.275, 5.366], [4.338, 9.733, 11.458], [1.461, 1.271, 8.738], [9.196, 4.045, 5.497], [6.539, 4.774, 13.621], [6.696, 6.683, 9.788], [8.168, 9.503, 12.814], [6.15, 9.936, 8.309], [1.002, 10.329, 8.157], [5.991, 6.291, 13.682], [3.392, 6.002, 7.539], [3.493, 7.612, 7.816], [7.107, 7.19, 12.88], [0.441, 7.893, 5.863], [5.853, 1.203, 6.348], [0.282, 7.858, 7.504], [1.754, 5.787, 7.606], [6.083, 5.442, 6.805], [6.785, 8.223, 10.513], [5.246, 0.112, 10.479], [0.398, 6.431, 8.315], [9.341, 2.633, 6.286], [8.165, 6.093, 10.176], [3.516, 2.982, 10.706], [2.081, 8.043, 5.591], [0.166, 2.857, 7.188], [4.703, 9.292, 6.181], [2.971, 4.253, 9.853], [6.062, 10.117, 6.693], [10.09, 9.16, 5.282], [2.356, 2.537, 13.049], [6.029, 2.026, 8.808], [1.466, 2.182, 14.414], [9.2, 10.286, 6.057], [0.917, 9.487, 9.59], [1.481, 3.794, 9.362], [0.187, 9.429, 11.049], [9.614, 5.577, 7.719], [10.039, 0.436, 11.346], [3.551, 2.017, 12.052], [9.746, 2.468, 9.695], [6.267, 6.156, 8.248], [4.494, 6.47, 12.923], [4.55, 5.86, 6.338], [3.237, 0.385, 11.801], [10.116, 6.56, 5.351], [7.469, 5.895, 6.032], [5.995, 3.833, 6.809], [8.076, 2.392, 7.266], [6.339, 0.559, 9.43], [3.736, 8.241, 11.075], [9.087, 5.544, 6.142], [8.943, 1.498, 10.714], [3.85, 4.76, 8.509], [0.817, 8.991, 12.466], [9.817, 6.196, 12.393], [5.425, 6.094, 10.589], [9.541, 6.651, 10.884], [6.465, 2.39, 7.291], [9.561, 6.707, 17.79], [0.314, 6.362, 9.894], [6.986, 8.645, 12.137], [6.332, 4.438, 19.003], [8.198, 0.396, 18.483], [4.593, 0.506, 20.709], [8.085, 1.767, 22.288], [1.144, 9.939, 16.901], [0.894, 5.63, 18.506], [2.962, 3.392, 17.316], [6.331, 2.918, 22.717], [1.212, 4.389, 17.049], [6.122, 8.784, 17.246], [9.831, 4.353, 21.186], [2.417, 2.031, 18.681], [4.592, 5.755, 20.703], [9.838, 0.477, 22.662], [1.082, 0.511, 20.704], [4.587, 7.015, 22.285], [2.903, 4.873, 19.006], [1.39, 7.458, 17.854], [9.841, 8.168, 22.715], [8.088, 8.483, 20.902], [4.59, 8.482, 20.896], [6.424, 9.913, 18.95], [3.484, 10.419, 14.464], [4.586, 1.768, 22.288], [8.088, 4.33, 16.761], [4.842, 5.812, 18.575], [0.635, 0.792, 14.24], [6.739, 2.816, 13.487], [4.37, 10.065, 17.273], [1.083, 1.768, 22.287], [4.365, 7.523, 17.674], [1.082, 3.235, 20.895], [1.084, 7.018, 22.282], [2.677, 9.822, 19.11], [10.266, 8.353, 15.095], [9.223, 2.765, 16.236], [6.342, 0.477, 22.66], [4.585, 3.229, 20.893], [2.834, 5.726, 22.647], [9.838, 9.605, 21.188], [8.081, 5.761, 20.705], [2.834, 4.348, 21.183], [8.082, 3.234, 20.897], [1.077, 5.758, 20.702], [4.654, 2.132, 17.461], [6.69, 6.918, 18.147], [5.982, 9.813, 15.497], [10.082, 8.502, 17.01], [4.506, 4.762, 16.906], [2.835, 8.165, 22.713], [2.598, 2.229, 15.642], [4.645, 0.896, 15.685], [7.565, 1.847, 17.359], [6.336, 5.726, 22.661], [9.797, 4.503, 19.124], [6.335, 8.167, 22.718], [2.797, 8.727, 17.195], [6.341, 9.601, 21.191], [8.093, 0.51, 20.706], [1.067, 0.596, 18.608], [8.109, 5.48, 18.437], [6.334, 4.352, 21.188], [8.343, 2.022, 14.62], [9.833, 2.919, 22.715], [2.835, 0.476, 22.655], [8.087, 7.015, 22.289], [2.834, 2.917, 22.713], [2.922, 8.064, 15.336], [9.92, 9.791, 19.045], [1.087, 8.485, 20.891], [9.832, 5.727, 22.657], [2.838, 9.601, 21.188], [9.647, 8.017, 13.291], [10.448, 4.73, 13.43], [5.785, 2.486, 15.161], [10.027, 1.594, 17.702], [5.674, 7.03, 15.075], [8.196, 9.344, 17.128], [0.282, 3.29, 14.728], [6.195, 3.28, 17.021], [4.627, 8.732, 14.428], [9.277, 0.714, 13.382], [4.037, 6.419, 15.792], [1.614, 9.524, 14.311], [8.272, 2.16, 12.03], [4.179, 0.806, 18.819], [5.479, 9.276, 12.6]]}, "structure_after_r2SCAN": {"cell_angstrom": [10.5, 10.5, 28.0], "elements": "O O Si O O O O Si Si O O Si O O O Si O O Si Si Si O O Si O O O Si O O Si Si O O O O O Si Si O O O Si Si O O Si O O Si O O O O O O O O O Si O Si Si O O O O Si Si O O Si O Hf O Hf O Hf Hf O O Hf Hf O O O O Hf O O O O O O O Hf O Hf O Hf O Hf O O Hf O O Hf O O O Hf O Hf O O O O O Hf O O O Hf O O O O Hf Hf O Hf Hf Hf O O O Hf O O O O O Hf Mg Li O O O O O Mg Mg Mg Li Mg O Mg O", "tags": "011101000101001110010010000011001100010010101110111010100001101011110111112211121121222211222112111112122111222222221111121112121221121222211222111111111111111", "positions_angstrom": [[2.293, 9.936, 7.257], [7.922, 0.556, 9.807], [4.077, 6.582, 11.283], [2.914, 5.541, 10.83], [10.026, 10.475, 7.463], [9.403, 8.242, 10.747], [7.614, 9.796, 6.154], [3.198, 8.731, 6.663], [0.568, 2.601, 8.73], [4.937, 2.042, 12.502], [9.346, 1.275, 5.366], [4.318, 9.668, 11.331], [1.461, 1.271, 8.738], [9.196, 4.045, 5.497], [6.358, 4.686, 13.581], [6.668, 6.603, 9.794], [8.066, 9.445, 12.723], [6.15, 9.936, 8.309], [1.002, 10.329, 8.157], [5.893, 6.219, 13.686], [3.392, 6.002, 7.539], [3.493, 7.612, 7.816], [7.016, 7.145, 12.931], [0.441, 7.893, 5.863], [5.853, 1.203, 6.348], [0.282, 7.858, 7.504], [1.754, 5.787, 7.606], [6.083, 5.442, 6.805], [6.723, 8.122, 10.51], [5.383, 0.07, 10.534], [0.398, 6.431, 8.315], [9.341, 2.633, 6.286], [8.136, 6.0, 10.123], [3.501, 2.916, 10.584], [2.081, 8.043, 5.591], [0.166, 2.857, 7.188], [4.703, 9.292, 6.181], [2.954, 4.226, 9.816], [6.062, 10.117, 6.693], [10.09, 9.16, 5.282], [2.175, 2.354, 12.807], [6.029, 2.026, 8.808], [1.262, 2.019, 14.16], [9.2, 10.286, 6.057], [0.898, 9.46, 9.562], [1.461, 3.812, 9.33], [0.108, 9.367, 10.985], [9.614, 5.577, 7.719], [9.986, 0.378, 11.303], [3.447, 1.902, 11.882], [9.764, 2.482, 9.715], [6.267, 6.156, 8.248], [4.416, 6.514, 12.895], [4.55, 5.86, 6.338], [3.168, 0.296, 11.508], [10.116, 6.56, 5.351], [7.469, 5.895, 6.032], [5.995, 3.833, 6.809], [8.076, 2.392, 7.266], [6.376, 0.56, 9.414], [3.744, 8.168, 10.906], [9.087, 5.544, 6.142], [8.93, 1.47, 10.664], [3.85, 4.76, 8.509], [0.708, 8.852, 12.378], [9.718, 6.121, 12.307], [5.42, 5.97, 10.61], [9.496, 6.6, 10.807], [6.465, 2.39, 7.291], [9.248, 6.395, 17.63], [0.319, 6.336, 9.886], [6.87, 8.572, 12.119], [5.985, 4.114, 18.756], [7.859, 0.067, 18.246], [4.237, 0.159, 20.464], [7.729, 1.421, 22.042], [0.856, 9.623, 16.68], [0.529, 5.265, 18.277], [2.651, 3.068, 17.112], [5.975, 2.572, 22.471], [0.714, 3.872, 16.897], [5.806, 8.456, 16.931], [9.475, 4.007, 20.94], [2.135, 1.668, 18.445], [4.236, 5.409, 20.458], [9.482, 0.131, 22.417], [0.726, 0.164, 20.459], [4.231, 6.669, 22.04], [2.534, 4.532, 18.748], [1.087, 7.064, 17.572], [9.485, 7.822, 22.469], [7.732, 8.137, 20.656], [4.234, 8.136, 20.651], [6.067, 9.61, 18.68], [3.248, 10.21, 14.179], [4.23, 1.421, 22.042], [7.801, 4.106, 16.548], [4.504, 5.504, 18.34], [0.433, 0.627, 14.088], [6.586, 2.714, 13.424], [4.035, 9.761, 16.964], [0.727, 1.422, 22.041], [4.043, 7.222, 17.489], [0.726, 2.888, 20.65], [0.728, 6.672, 22.036], [2.366, 9.464, 18.874], [10.034, 8.09, 14.961], [9.101, 2.635, 16.158], [5.986, 0.131, 22.414], [4.229, 2.883, 20.648], [2.478, 5.379, 22.402], [9.482, 9.259, 20.943], [7.725, 5.415, 20.459], [2.478, 4.002, 20.937], [7.726, 2.888, 20.652], [0.721, 5.412, 20.456], [4.358, 1.847, 17.252], [6.343, 6.611, 17.953], [5.734, 9.619, 15.26], [9.774, 8.19, 16.849], [4.131, 4.494, 16.666], [2.479, 7.819, 22.468], [2.388, 2.026, 15.382], [4.4, 0.654, 15.445], [7.346, 1.637, 17.256], [5.98, 5.379, 22.416], [9.426, 4.151, 18.892], [5.979, 7.821, 22.473], [2.482, 8.392, 17.001], [5.985, 9.254, 20.945], [7.737, 0.164, 20.461], [0.76, 0.268, 18.381], [7.756, 5.206, 18.237], [5.978, 4.006, 20.942], [8.183, 1.929, 14.543], [9.477, 2.573, 22.469], [2.479, 0.13, 22.41], [7.731, 6.669, 22.044], [2.478, 2.571, 22.468], [2.676, 7.819, 15.115], [9.592, 9.447, 18.796], [0.731, 8.139, 20.646], [9.476, 5.38, 22.412], [2.482, 9.255, 20.943], [9.486, 7.909, 13.169], [10.328, 4.637, 13.287], [5.597, 2.258, 15.018], [9.76, 1.257, 17.482], [5.51, 6.906, 15.1], [7.868, 9.008, 16.894], [0.114, 3.15, 14.43], [5.946, 2.98, 16.875], [4.315, 8.515, 14.201], [9.096, 0.64, 13.3], [3.75, 6.166, 15.576], [1.387, 9.349, 14.219], [8.15, 2.085, 11.94], [3.9, 0.438, 18.558], [5.359, 9.169, 12.538]]}, "run_times": ["melt and quench of 2 cells with the learned potential PET-MAD, 64 runs (159 atoms): 2,486 to 4,878 s each on 4 vCPUs (AMD EPYC, Intel Xeon).", "r²SCAN relaxation, 127 runs (159 atoms): 87 to 1,360 s each on 16 vCPUs (AMD EPYC, Intel Xeon).", "HSE06 single point, 4 runs (159 atoms): 569 to 758 s each on 16 vCPUs (Intel Xeon)."]}